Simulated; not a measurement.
{"formula": "MgCo6AsP3", "space_group": "Amm2", "property": "plasma frequency and Fermi velocity", "method": {"name": "r²SCAN", "program": "The DFT code and BoltzTraP2 26.3.1", "known_error": "In our tests on 28 metals, its plasma frequencies missed the measured ones by 13% in the median and were mostly too high, most of all in the magnets Fe and FeSn, at 1.7 and 2.6 times the measured."}, "notes": ["BoltzTraP2 interpolated the bands from 655 irreducible k-points. The sums over the Fermi surface are at 300 K, without spin–orbit coupling. The plasma frequency is Drude's, unscreened. All electrons are taken to have one mean free path λ, which isn't calculated. Correlations that make electrons heavier are left out.", "These are the figures of the magnetic order that is given, and can change much with that order.", "The remaining notes are on the crystal's structure and ground state.", "r²SCAN puts the magnetic metals Cr, Fe and Co too low in energy beside many of their compounds, so one that has been made can seem unstable, most of all where that element is among its competing phases.", "r²SCAN can give a metal moments that are too large, or that the real one lacks, and can choose the wrong order."], "caution": "The crystal's structure or ground state is in some doubt; see the notes after the results.", "values": {"plasma_frequency_eV": 2.3, "rms_fermi_velocity_1e5_m_per_s": 2.41, "resistivity_times_mean_free_path_1e-16_ohm_m2": 25.2, "lowest_plasma_frequency_eV": 1.96, "highest_plasma_frequency_eV": 2.75, "resistivity_times_mean_free_path_along_best_axis_1e-16_ohm_m2": 17.0, "resistivity_times_mean_free_path_along_worst_axis_1e-16_ohm_m2": 36.6, "spin_polarisation_of_current_percent": 53}, "structure": {"cell": {"a": 3.382, "b": 6.624, "c": 11.328}, "sites": [["Mg", "2a", 0, 0, 0], ["Co", "2a", 0, 0, 0.4733], ["Co", "2b", 0.5, 0, 0.8106], ["Co", "4d", 0, 0.2067, 0.2816], ["Co", "4e", 0.5, 0.1917, 0.6071], ["As", "2b", 0.5, 0, 0.1919], ["P", "2a", 0, 0, 0.6758], ["P", "4e", 0.5, 0.2222, 0.4166]], "relaxed_in": "r²SCAN", "starting_structure": "a calculated one from the Open Quantum Materials Database"}, "ground_state": {"method": "r²SCAN", "program": "dft", "energy_above_hull_meV_per_atom": 49, "magnetic_order": "ferromagnetic", "kind_of_order_is_decided_in_this_method": false}, "notes_on_the_results": {"notes": ["The plasma frequency is 2.75 eV along a, 2.11 along b and 1.96 along c, with a root mean square of 2.30.", "The resistivity times λ is 17.0 × 10⁻¹⁶ Ω m² along a, 30.4 along b and 36.6 along c, with a harmonic mean of 25.2.", "The mean plasma frequency is 2.01 eV for the majority spin and 1.11 eV for the minority spin, which add in squares. In these sums the two spins have 0.24 and 0.16 states per eV and atom, with root-mean-square velocities of 2.71 and 1.86 × 10⁵ m/s. With one relaxation time, the current's spin polarisation is 53%, in favour of the majority spin.", "The remaining notes are on the crystal's structure and ground state.", "The magnetic order is undecided, since the lowest states are too close to rank with confidence."]}, "run_times": {"this_property": ["r²SCAN single point with band energies, 6 runs (11 atoms, 768 k-points, spin-polarised): from 37 s (bands at 113 k-points) to 68 s (bands at 327 k-points) on 16 vCPUs (AMD EPYC), summing to 4.9 min.", "BoltzTraP2, band interpolation and Boltzmann transport, 3 runs (11 atoms, 11 bands): from 6 s (655 irreducible k-points) to 8 s (276 irreducible k-points) on 4 vCPUs (AMD EPYC), summing to 22 s.", "Together these used 80 vCPU-minutes."]}}